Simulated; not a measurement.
{"formula": "CrP4", "space_group": "C2/c", "property": "surface energy and band edges", "of": {"face": "(1 3 -1)", "termination": "P, with 2 P at 0.21 Å beneath it as cut"}, "method": {"name": "r²SCAN on a slab, with HSE06 for the band edges that are marked so", "program": "dft", "known_error": "Magnets with a gap are untested, and on ten faces of other crystals ionisation energies were on average 0.8 eV too low in r²SCAN and 0.4 eV off in HSE06, and up to 1.7 and 1.1 too low."}, "notes": ["Those differ slightly, which adds to the error of any difference between the runs, and can by itself fail a check.", "The slab was started in the crystal's magnetic order, and no other was tried at the face.", "The moments are sizes, for each element's outermost atoms, however deep those lie. Each is within a sphere whose radius is about 0.4 of its atom's shortest bond, so a change in that bond at the face changes the value by that alone.", "The cut breaks 7.3 Cr–P (2.32 to 2.33 Å) and 3.6 P–P (2.24 Å) bonds per nm², for the two new faces together.", "The slab's atoms weren't shaken in DFT, so any distortion that orders the orbitals at the face may have been missed. In our tests with a U on six faces whose ions have a choice of orbitals, shaking lowered two surface energies, by 12 and 23%.", "The slab is bare and stoichiometric. A learned potential (PET-OMat) chose its cut and starting positions, from which r²SCAN relaxed it, with its middle held. A reconstruction may have been missed.", "The remaining notes are on the crystal's structure and ground state.", "r²SCAN can choose the wrong magnetic order, or give one to a crystal that really has none."], "caution": "The crystal's structure or ground state is in some doubt; see the notes after the results.", "structure": {"cell": {"a": 5.188, "b": 10.848, "c": 5.924, "beta": 111.21}, "sites": [["Cr", "4e", 0, 0.0699, 0.25], ["P", "8f", 0.2269, 0.2729, 0.8115], ["P", "8f", 0.2273, 0.4163, 0.319]], "relaxed_in": "r²SCAN", "starting_structure": "a calculated one from the Materials Project", "slab": {"atoms": 120, "thickness_A": 17.0, "surface_cell": {"a": 6.31, "b": 17.46, "gamma": 94.0}}}, "values": {"surface_energy_J_per_m2": 0.72, "ionisation_energy_eV": 4.76, "electron_affinity_eV": 4.61, "ionisation_energy_hse06_eV": 5.24, "electron_affinity_hse06_eV": 4.36, "gap_at_face_eV": 0.15, "tensile_surface_stress_averaged_over_directions_N_per_m": 0.5, "outer_atoms_move_out_from_slab_middle_A": {"P": 0.1}, "moment_within_spheres_of_topmost_atoms_μB": {"Cr": 2.35}, "their_moment_within_spheres_in_the_crystal_μB": {"Cr": 1.49}}, "ground_state": {"method": "r²SCAN", "program": "dft", "energy_above_hull_meV_per_atom": 0, "magnetic_order": "antiferromagnetic"}, "notes_on_the_results": {"notes": ["The remaining notes are on the crystal's structure and ground state.", "Calculated moments can open a gap as narrow as this crystal's in one that is really a metal, as r²SCAN's do in TaSe₂, though a real gap may also be wider."]}, "run_times": {"this_property": ["The learned potential PET-OMat, first guess at the structure, which DFT may not use (20 atoms): 11 s on 4 vCPUs (AMD EPYC).", "The learned potential PET-OMat, screening and relaxations of candidate slabs, 4 runs: from 61 s (at most 96 atoms, 1 face) to 4.3 min (at most 96 atoms, 11 faces) on 16 vCPUs (AMD EPYC), summing to 10 min.", "r²SCAN relaxation in a fixed cell, 6 runs (spin-polarised, cell with vacuum): from 30 s (40 atoms, 15 k-points, 5 steps) to 3.3 min (100 atoms, 8 k-points, 6 steps) on 16 vCPUs (AMD EPYC), summing to 11 min.", "r²SCAN relaxation in a fixed cell (40 atoms, 28 k-points, spin-polarised, cell with vacuum, 3 steps): 5.7 min on 16 vCPUs (AMD EPYC).", "r²SCAN single point, 12 runs (spin-polarised): from 14 s (20 atoms, 120 k-points) to 2.2 min (120 atoms, 10 k-points, cell with vacuum) on 16 vCPUs (AMD EPYC), summing to 11 min.", "r²SCAN single point with band energies, 4 runs (spin-polarised): from 10 s (20 atoms, 72 k-points, bands at 1 k-point) to 4.5 min (120 atoms, 10 k-points, bands at 17 k-points, cell with vacuum) on 16 vCPUs (AMD EPYC), summing to 12 min.", "r²SCAN single point with band energies (20 atoms, 24 k-points, bands at 1 k-point, spin-polarised): 16 s on 4 vCPUs (AMD EPYC).", "HSE06 single point with band energies (20 atoms, 24 k-points, bands at 1 k-point, spin-polarised): 49 s on 16 vCPUs (AMD EPYC).", "HSE06 single point, 2 runs (spin-polarised): 2.8 min (20 atoms, 24 k-points) and 55 min (40 atoms, 8 k-points, cell with vacuum) on 16 vCPUs (AMD EPYC).", "HSE06 single point (80 atoms, 3 k-points, spin-polarised, cell with vacuum): 39 min on 32 vCPUs (AMD EPYC).", "HSE06 single point, unfinished (60 atoms, 6 k-points, spin-polarised, cell with vacuum): 5.0 h on 16 vCPUs (AMD EPYC).", "Together these used 130 vCPU-hours.", "These runs were for 3 cuts of its faces together."]}}